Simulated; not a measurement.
{"formula": "GaAs", "space_group": "F-43m", "property": "shifts of the vibrations at Γ with pressure", "method": {"name": "harmonic modes at Γ, from force constants by perturbation theory in r²SCAN, in cells with 2% less and more volume, with the shape and atoms relaxed", "program": "The DFT code, with our own scripts for the modes and their slopes", "known_error": "In our tests on 14 insulators without moments, half of 62 measured slopes, all under 10 cm⁻¹ per GPa, were met within 0.4, and nine in ten within 1.1."}, "notes": ["A Grüneisen parameter is −d ln ν/d ln V, and a slope is that times the frequency over the bulk modulus, both at zero pressure and 0 K.", "Polar modes are taken at their transverse frequencies.", "In our tests, two codes' Grüneisen parameters differed by up to 0.15 for lines above 170 cm⁻¹, and mostly by up to 0.4 for those from 90 to 150, and none under 90 was compared."], "values": {"highest_mode_slope_cm-1_per_GPa": 4.4, "highest_mode_gruneisen_parameter": 1.21, "least_gruneisen_parameter_of_modes_from_50_cm-1": 1.21, "modes": [{"frequency_cm-1": 265, "symmetry": "T2", "allowed_in": "Raman and infrared", "gruneisen_parameter": 1.21, "slope_cm-1_per_GPa": 4.4, "kinetic_energy_and_motion": "Ga 52%, As 48%"}], "bulk_modulus_GPa": 73}, "measured": ["The measured highest infrared-active phonon that isn't an LO mode is 268 cm⁻¹, at 300 K, by infrared reflectivity, on a single crystal (Chen, Stanford Electronics Laboratories Technical Report No. 5108-1, 1965).", "A measured frequency includes anharmonicity, which a harmonic one leaves out, and a mode that the measurement doesn't see can lie higher.", "Measured: bulk modulus 74.8 GPa (single crystal, 300 K, from single-crystal elastic constants).", "Measured: bulk modulus 75.3 GPa (293 K).", "Measured: bulk modulus 77 GPa (zincblende)."], "structure": {"cell": {"a": 5.666}, "sites": [["Ga", "4a", 0, 0, 0], ["As", "4c", 0.25, 0.25, 0.25]], "relaxed_in": "r²SCAN", "starting_structure": "a measured one from the Crystallography Open Database"}, "ground_state": {"method": "r²SCAN", "program": "dft", "energy_above_hull_meV_per_atom": 0, "magnetic_order": "none"}, "notes_on_the_results": {"notes": ["A separate calculation of its harmonic spectrum, by frozen waves, found no imaginary mode at its own wavevectors.", "The remaining notes are on the crystal's structure and ground state.", "At its size, the gap in r²SCAN is typically 20 to 40% too narrow, by our tests, and can be under half the real one."]}, "run_times": {"this_property": ["r²SCAN relaxation in a fixed cell, 3 runs (2 atoms, 9×9×9 k-mesh, 1 step): 3 to 4 s each on 4 vCPUs, summing to 11 s.", "r²SCAN DFPT Γ-point phonons with their ground state, 3 runs (2 atoms, 8×8×8 k-mesh): 12 to 23 s each on 4 vCPUs, summing to 47 s.", "Together these used 3.9 vCPU-minutes."]}}